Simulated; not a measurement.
{"formula": "Nb3Mn8Fe", "space_group": "P3m1", "property": "magnetic ground state among collinear orders", "method": {"name": "r²SCAN", "program": "dft", "known_error": "On metals of V to Ni other than oxides and halides in our tests, it told rightly whether a magnet has a net moment or is an antiferromagnet in 82 of 96, made strong magnets' net moments 14% too large on average, and gave moments to 13 of 22 that have no magnetic order. Its competing phases and elements may have used any of our builds. Put on one zero, their energies agreed within 0.13 meV per atom in nine of ten, but about one magnetic run in fifty ended in another state."}, "notes": ["The moments are spins alone, and a site's is that within a sphere whose radius is about 0.4 of its atom's shortest bond.", "A label such as Nb1 counts that element's sites, in the structure's order.", "r²SCAN puts the magnetic metals Cr, Fe and Co too low in energy beside many of their compounds, so one that has been made can seem unstable, most of all where that element is among its competing phases.", "Plain r²SCAN's moments in the antiferromagnetic metals that we tested were about right where the measured ones are large, but 1 to 2 μB too high where those are about 2 μB or less. Plain r²SCAN also gives moments, small or large, to many metals that have no magnetic order."], "caution": "Some of these results are doubtful; see the notes after them.", "structure": {"cell": {"a": 4.945, "c": 7.959}, "sites": [["Nb", "1a", 0, 0, 0], ["Nb", "1a", 0, 0, 0.3751], ["Nb", "1b", "1/3", "2/3", 0.5177], ["Mn", "1c", "2/3", "1/3", 0.4291], ["Mn", "1c", "2/3", "1/3", 0.9355], ["Mn", "3d", 0.4937, 0.5063, 0.183], ["Mn", "3d", 0.8372, 0.1628, 0.6892], ["Fe", "1b", "1/3", "2/3", 0.8727]], "relaxed_in": "r²SCAN", "starting_structure": "a calculated one from the Alexandria database"}, "values": {"magnetic_order": "antiferromagnetic", "kind_of_order_is_decided_in_this_method": true, "net_moment_μB_per_formula_unit": 0.0, "site_moments_μB": {"Nb1": [0.16, -0.16], "Nb2": [0.21, -0.21], "Nb3": [0.12, -0.12], "Mn1": [2.58, -2.58], "Mn2": [2.79, -2.79], "Mn3": [2.86, -2.86], "Mn4": [2.78, -2.78, 2.64, -2.64], "Fe": [3.12, -3.12]}, "list_of_orders": [{"order": "the ground state's order (spins opposed in 2/3 of the Mn3–Mn3 pairs at 2.42 Å, all of the Mn2–Mn3 pairs at 2.42 Å, all of the Mn2–Mn4 pairs at 2.43 Å, all of the Mn1–Mn3 pairs at 2.44 Å and none of the Mn1–Mn4 pairs at 2.49 Å)", "energy_meV_per_magnetic_atom": -27}, {"order": "spins opposed in none of the Mn3–Mn3 pairs at 2.42 Å, all of the Mn2–Mn3 pairs at 2.42 Å, all of the Mn2–Mn4 pairs at 2.43 Å, all of the Mn1–Mn3 pairs at 2.44 Å and all of the Mn1–Mn4 pairs at 2.49 Å", "energy_meV_per_magnetic_atom": 0}, {"order": "spins opposed in none of the Mn3–Mn3 pairs at 2.42 Å, all of the Mn2–Mn3 pairs at 2.42 Å, all of the Mn2–Mn4 pairs at 2.43 Å, all of the Mn1–Mn3 pairs at 2.44 Å and none of the Mn1–Mn4 pairs at 2.49 Å", "energy_meV_per_magnetic_atom": 5.7}]}, "ground_state": {"method": "r²SCAN", "program": "dft", "energy_above_hull_meV_per_atom": 78}, "notes_on_the_results": {"notes": ["By their coarse meshes of k-points, the list's energies can be several meV off.", "Spins are opposed in 2/3 of the Mn3–Mn3 pairs at 2.38 Å and in 2/3 of the Mn4–Mn4 pairs at 2.42 Å.", "This is the lowest state found from 77 collinear starts. The list's distances and energies, per Mn or Fe atom, are from rougher runs with fewer k-points, on the structure relaxed from parallel spins. With the two compared states relaxed and with the full k-points, this state lies 57 meV per Mn or Fe atom below the state that parallel spins led to. Some spins of a parallel start turned over by themselves, so there is no relaxed parallel state to compare with. The list leaves out further states, from +8.7 up.", "In its magnetic order, a distortion strains the crystal by up to 1.2% and shifts atoms by up to 0.09 Å, which is averaged out in the structure that is given."]}}